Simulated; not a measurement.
{"molecule": "Hf(GeH3)(NMe2)3", "what": "How tris(dimethylamido)(germyl)hafnium ionises, takes up an electron and breaks into ions, in the gas", "formula": "C6H21GeHfN3", "ligands": {"GeH3": "germyl", "NMe2": "dimethylamido"}, "about": "Each species is calculated as one molecule in vacuum, in its lowest form found. Molecules are chosen to fill series, and some have never been made.", "series": ["The ions of M(GeH3)(NMe2)3, in the gas", "The ions of Hf(NMe2)3X, in the gas", "Ions by the loss of GeH3 from M(GeH3)(NMe2)3, in the gas", "Ions by the loss of X from Hf(NMe2)3X, in the gas", "Ions by the loss of NMe2 from M(GeH3)(NMe2)3, in the gas", "Ions by the loss of NMe2 from Hf(NMe2)3X, in the gas"], "method": {"program": "PySCF 2.15.1, with density fitting. Our own code converges most of its orbitals, by direct minimisation, moves the atoms, and does some of its sums in a faster order.", "structures": "Relaxed in ωB97X-D3(BJ) and def2-TZVP (def2-SVP on C and H past 12 atoms), with core potentials beyond Kr, and with diffuse s and p functions for an anion. Differences of its forces gave the harmonic vibrations. Hirshfeld's charges and spins rest on spherical, spin-restricted Hartree–Fock atoms in their ground configurations, with fractional fillings.", "search": "A neutral's shapes, conformers and spins were searched with the learned potential OrbMol-v2, and then with DFT. Each ion was relaxed in its likely spins, first in def2-SVP, from the neutral's structure, from forms that the potential proposed and, with up to 8 atoms, from stretched and bent ones. NMe2⁺ also started with a hydrogen moved on to the radical's N, O or S. An ion is given in the lowest form that any start reached, even if its bonds changed. Other isomers weren't searched for, and may lie lower.", "energies": "Differences of single points on those structures, with all electrons and scalar relativity (X2C), in x2c-TZVPPall with diffuse s, p and d functions (on H, x2c-TZVPall with a diffuse s). Each electronic state is the lowest found in ωB97X-D3(BJ), and the other methods start from it. Open shells are unrestricted, and so is a singlet where that was found to lower it. The main method is ωB97M-V, whose VV10 term is added after convergence, and B2GP-PLYP is a double hybrid. Each species has the spin that is lowest in ωB97M-V, unless all three other functionals put another lower. PBE0, and r²SCAN more so, tend to spread a hole or an extra electron too widely, which makes such ions too stable. An anion counts only if it holds its electron, in ωB97M-V and at its own structure, since the energy of one that doesn't depends on the basis.", "shared_terms": "Every method's value includes the same spin–orbit shift, from two-component X2C with Boettger's screening, in a split-valence basis, with 30% exact and 70% non-collinear Slater exchange, whose spin part is scaled where a transition metal's spin would otherwise change. In tests that scaling itself lowered a state by up to 0.14 eV (2% of an ionisation energy), and which states had it isn't recorded. The shift can also miss much of a degenerate level's lowering, which matters most in small radicals of heavy metals. Adiabatic values and thresholds are for 0 K, with the same unscaled zero-point energies. Vertical ones have none. An affinity is positive where the anion lies below the neutral.", "neutrals_whose_search_was_refined_in_PBE0-D3(BJ)_in_dft": ["Hf(GeH3)(NMe2)3", "Hf(NMe2)3", "GeH3", "NMe2"]}, "checks_against_measurements": ["On 24 measured vertical ionisation energies of transition metals' compounds (d⁰ and d¹⁰ halides and oxides, metallocenes and two carbonyls), ωB97M-V is off by a mean of 0.22 eV (2.3%), which passes the limit of 5% that was set beforehand, as do its trends. It had no case like this one, so this counts as unchecked.", "On 23 measured adiabatic ionisation energies of transition metals' compounds (small oxides, carbonyls, Cp compounds and three monofluorides), ωB97M-V is off by a mean of 0.22 eV (2.9%), which passes the limit of 5% that was set beforehand, as do its trends. It had no case like this one, so this counts as unchecked.", "On 36 measured adiabatic electron affinities of transition metals' compounds (mostly oxides and carbonyls, with only two halides), ωB97M-V is off by a mean of 0.20 eV (9.8%), which passes the limit of 12% that was set beforehand, as do its trends. It had no case like this one, so this counts as unchecked.", "On 14 measured vertical detachment energies (two thirds of them of metal halides' closed-shell anions), ωB97M-V is off by a mean of 0.13 eV (2.7%), but that is too few to judge. It gave no value for 1 more. Its mean signed error is -2.0%, and its largest is 0.22 eV. Its differences between related molecules are 17% off, and 5 of the 5 that are clearly not zero have the right sign. The other methods' mean errors are PBE0-D3(BJ) 11.1% on 14, r²SCAN-D4 15.0% on 14, B2GP-PLYP-D3(BJ) 5.4% on 14, CCSD(T) 1.2% on 14.", "On 16 measured thresholds of dissociative ionisation (of halomethanes, three hydrides and three carbonyls), ωB97M-V is off by a mean of 0.25 eV (2.1%), which passes the limit of 3% that was set beforehand, as do its trends. It had no case like this one, so this counts as unchecked.", "Vertical affinities and the other thresholds have no check of their own."], "check_of_the_search": "120 of these molecules, of up to 25 atoms, were drawn at random and calculated again from other starts, with twice the search. Of 63 main-group ones, 59 kept their ionisation energies and adiabatic affinity within 0.05 eV (about 0.5% of an ionisation energy), and in 1 a value changed by over 0.2 eV or only one search found the ion. Of 57 with a transition metal, 54 kept their ionisation energies and adiabatic affinity within 0.05 eV (about 0.5% of an ionisation energy), and in none a value changed by over 0.2 eV or only one search found the ion.", "check_in_a_second_code": "Psi4 1.11 repeated ωB97M-V's single points for 56 small molecules drawn at random, from its own first guess and with no search for the electronic state. Of 99 adiabatic ionisation energies and affinities, 88 agree within 0.02 eV (about 0.2% of an ionisation energy, or 1% of an affinity), and 9 differ by over 0.1 eV. In 8 of those Psi4's total energies are the higher, as they would be if it stopped in a higher state. The median difference is 0.3 meV. ", "ionisation": {"vertical_ionisation_energy": {"eV": {"ωB97M-V": 8.24, "PBE0-D3(BJ)": 7.71, "r²SCAN-D4": 7.37, "B2GP-PLYP-D3(BJ)": 8.22}, "agreement": "They agree on its sign, and span 0.87 eV (11% of ωB97M-V's).", "of_which_eV": {"spin–orbit": -0.01}}, "adiabatic_ionisation_energy": {"eV": {"ωB97M-V": 7.63, "PBE0-D3(BJ)": 7.35, "r²SCAN-D4": 7.24, "B2GP-PLYP-D3(BJ)": 7.44}, "agreement": "They agree on its sign, and span 0.39 eV (5% of ωB97M-V's).", "of_which_eV": {"zero-point": 0.06, "spin–orbit": 0.0}}, "the_ion's_relaxation_from_the_neutral's_structure_in_ωB97M-V_eV": -0.68, "the_orbital_that_is_emptied_in_ωB97M-V": {"percent_on": {"N 2p": 66, "H 1s": 18, "Hf 5d": 8}, "rms_radius_Å": 1.6, "without_that_electron_it_is_a": "doublet"}}, "attachment": {"adiabatic_electron_affinity": {"eV": {"ωB97M-V": -0.22, "PBE0-D3(BJ)": -0.14, "r²SCAN-D4": -0.09, "B2GP-PLYP-D3(BJ)": -0.3}, "agreement": "They agree on its sign, and span 0.21 eV (95% of ωB97M-V's).", "of_which_eV": {"zero-point": 0.14, "spin–orbit": -0.02}}, "anion's_vertical_detachment_energy": {"eV": {"ωB97M-V": 0.52, "PBE0-D3(BJ)": 0.57, "r²SCAN-D4": 0.64, "B2GP-PLYP-D3(BJ)": 0.45}, "agreement": "They agree on its sign, and span 0.19 eV (37% of ωB97M-V's).", "of_which_eV": {"spin–orbit": 0.0}}, "the_extra_electron's_orbital_in_the_relaxed_anion_in_ωB97M-V": {"percent_on": {"Hf 5d": 65, "Hf 6s": 11, "H 1s": 6, "beyond the free atoms' filled and partly filled shells": 9}, "rms_radius_Å": 2.1, "without_that_electron_it_is_a": "singlet"}, "notes": ["At the neutral's structure, Hf(GeH3)(NMe2)3⁻ isn't bound in these calculations, so no vertical affinity is given.", "In ωB97M-V the anion lies above the neutral and a free electron, so it's at best metastable.", "With its dipole of 4.1 D in ωB97M-V, the neutral may hold an electron very weakly at its own structure, farther out than these bases reach."]}, "breaking": {"a_threshold_is": "The least energy that an electron has to bring, for two parts at rest in their lowest forms. An ion can appear later than that, since no barrier or rate of breaking is calculated, and attachment happens only at the molecule's resonances, which aren't calculated either. A negative threshold means that the step gives out energy. To break a bond into neutrals or an ion pair, an electron usually has to excite the molecule first, which can take several eV more than the energy given. Only the breaks that are listed were calculated, and another, such as one within a ligand or the loss of H2 or HX, may need less.", "breaks": [{"parts": [{"species": "Hf(NMe2)3", "name": "tris(dimethylamido)hafnium", "spins": {"Hf(NMe2)3": "doublet", "Hf(NMe2)3⁺": "singlet", "Hf(NMe2)3⁻": "singlet"}, "in_ωB97M-V_eV": {"adiabatic ionisation energy": 5.23, "adiabatic electron affinity": 0.11}}, {"species": "GeH3", "name": "germyl radical", "spins": {"GeH3": "doublet", "GeH3⁺": "singlet", "GeH3⁻": "singlet"}, "in_ωB97M-V_eV": {"adiabatic ionisation energy": 7.9, "adiabatic electron affinity": 1.63}}], "thresholds": [{"bond dissociation energy at 0 K": "Hf(GeH3)(NMe2)3 → Hf(NMe2)3 + GeH3", "eV": {"ωB97M-V": 3.19, "PBE0-D3(BJ)": 3.12, "r²SCAN-D4": 3.03, "B2GP-PLYP-D3(BJ)": 3.31}, "agreement": "They agree on its sign, and span 0.28 eV (9% of ωB97M-V's).", "of_which_eV": {"zero-point": -0.08, "spin–orbit": 0.03}}, {"dissociative ionisation": "e⁻ + Hf(GeH3)(NMe2)3 → Hf(NMe2)3⁺ + GeH3 + 2 e⁻", "eV": {"ωB97M-V": 8.42, "PBE0-D3(BJ)": 8.35, "r²SCAN-D4": 8.28, "B2GP-PLYP-D3(BJ)": 8.48}, "agreement": "They agree on its sign, and span 0.20 eV (2% of ωB97M-V's).", "of_which_eV": {"zero-point": -0.01, "spin–orbit": 0.0}, "dissociation_energy_of_Hf(GeH3)(NMe2)3⁺_into_these_in_ωB97M-V_eV": 0.79}, {"dissociative ionisation": "e⁻ + Hf(GeH3)(NMe2)3 → Hf(NMe2)3 + GeH3⁺ + 2 e⁻", "eV": {"ωB97M-V": 11.09, "PBE0-D3(BJ)": 11.13, "r²SCAN-D4": 11.19, "B2GP-PLYP-D3(BJ)": 11.21}, "agreement": "They agree on its sign, and span 0.12 eV (1% of ωB97M-V's).", "of_which_eV": {"zero-point": -0.05, "spin–orbit": 0.03}, "dissociation_energy_of_Hf(GeH3)(NMe2)3⁺_into_these_in_ωB97M-V_eV": 3.46}, {"dissociative attachment": "e⁻ + Hf(GeH3)(NMe2)3 → Hf(NMe2)3⁻ + GeH3", "eV": {"ωB97M-V": 3.08, "PBE0-D3(BJ)": 3.01, "r²SCAN-D4": 2.95, "B2GP-PLYP-D3(BJ)": 3.1}, "agreement": "They agree on its sign, and span 0.15 eV (5% of ωB97M-V's).", "of_which_eV": {"zero-point": -0.18, "spin–orbit": 0.05}, "dissociation_energy_of_Hf(GeH3)(NMe2)3⁻_into_these_in_ωB97M-V_eV": 2.85}, {"dissociative attachment": "e⁻ + Hf(GeH3)(NMe2)3 → Hf(NMe2)3 + GeH3⁻", "eV": {"ωB97M-V": 1.56, "PBE0-D3(BJ)": 1.54, "r²SCAN-D4": 1.46, "B2GP-PLYP-D3(BJ)": 1.78}, "agreement": "They agree on its sign, and span 0.32 eV (21% of ωB97M-V's).", "of_which_eV": {"zero-point": -0.14, "spin–orbit": 0.03}, "dissociation_energy_of_Hf(GeH3)(NMe2)3⁻_into_these_in_ωB97M-V_eV": 1.34}, {"ion pair": "e⁻ + Hf(GeH3)(NMe2)3 → Hf(NMe2)3⁺ + GeH3⁻ + e⁻", "eV": {"ωB97M-V": 6.79, "PBE0-D3(BJ)": 6.78, "r²SCAN-D4": 6.7, "B2GP-PLYP-D3(BJ)": 6.95}, "agreement": "They agree on its sign, and span 0.25 eV (4% of ωB97M-V's).", "of_which_eV": {"zero-point": -0.07, "spin–orbit": 0.0}}]}, {"parts": [{"species": "Hf(GeH3)(NMe2)2", "name": "bis(dimethylamido)(germyl)hafnium", "spins": {"Hf(GeH3)(NMe2)2": "doublet"}, "notes": ["Its ions weren't calculated here."]}, {"species": "NMe2", "name": "dimethylaminyl radical", "spins": {"NMe2": "doublet", "NMe2⁺": "singlet", "NMe2⁻": "singlet"}, "in_ωB97M-V_eV": {"adiabatic ionisation energy, to NMe2⁺ (rearranged)": 5.76, "adiabatic electron affinity": 0.47}, "notes": ["NMe2⁺ has 1 stretched or broken C–H bond (1.97 Å) and 1 new N–H contact at a bonding distance (1.02 Å).", "In the search's def2-SVP, the lowest form with the neutral's bonds is a triplet 3.2 eV higher, which may not be a minimum."]}], "thresholds": [{"bond dissociation energy at 0 K": "Hf(GeH3)(NMe2)3 → Hf(GeH3)(NMe2)2 + NMe2", "eV": {"ωB97M-V": 4.42, "PBE0-D3(BJ)": 4.23, "r²SCAN-D4": 4.14, "B2GP-PLYP-D3(BJ)": 4.52}, "agreement": "They agree on its sign, and span 0.38 eV (9% of ωB97M-V's).", "of_which_eV": {"zero-point": -0.14, "spin–orbit": 0.05}}, {"dissociative ionisation": "e⁻ + Hf(GeH3)(NMe2)3 → Hf(GeH3)(NMe2)2 + NMe2⁺ (rearranged) + 2 e⁻", "eV": {"ωB97M-V": 10.18, "PBE0-D3(BJ)": 10.12, "r²SCAN-D4": 10.13, "B2GP-PLYP-D3(BJ)": 10.25}, "agreement": "They agree on its sign, and span 0.13 eV (1% of ωB97M-V's).", "of_which_eV": {"zero-point": 0.01, "spin–orbit": 0.05}, "dissociation_energy_of_Hf(GeH3)(NMe2)3⁺_into_these_in_ωB97M-V_eV": 2.55}, {"dissociative attachment": "e⁻ + Hf(GeH3)(NMe2)3 → Hf(GeH3)(NMe2)2 + NMe2⁻", "eV": {"ωB97M-V": 3.96, "PBE0-D3(BJ)": 3.83, "r²SCAN-D4": 3.74, "B2GP-PLYP-D3(BJ)": 4.06}, "agreement": "They agree on its sign, and span 0.32 eV (8% of ωB97M-V's).", "of_which_eV": {"zero-point": -0.22, "spin–orbit": 0.05}, "dissociation_energy_of_Hf(GeH3)(NMe2)3⁻_into_these_in_ωB97M-V_eV": 3.73}]}], "notes": ["Some or all of the channels that give an ion of Hf(GeH3)(NMe2)2 are missing here, and they may need much less than those given."]}, "structures": [{"species": "Hf(GeH3)(NMe2)3", "spin": "singlet", "in_ωB97X-D3(BJ)": {"parts": [{"part": "Hf", "count": 1, "Hirshfeld_charge_e": 0.6}, {"part": "GeH3", "count": 1, "distances_Å": {"Hf–Ge": 2.746}, "Hirshfeld_charge_e": -0.26}, {"part": "NMe2", "count": 3, "distances_Å": {"Hf–N": 2.022}, "Hirshfeld_charge_e": -0.11}], "angles_degrees": {"Ge–Hf–N": [106], "N–Hf–N": [113]}, "zero_point_energy_eV": 7.315, "atoms_Å": "Hf 0.000 0.000 0.000; Ge 1.216 -2.214 -1.076; H 0.274 -3.151 -1.880; H 2.365 -1.909 -2.075; H 1.877 -3.164 -0.040; C 2.061 1.958 1.520; N 1.288 0.746 1.368; C 1.474 -0.204 2.453; H 3.147 1.749 1.562; H 1.792 2.501 2.446; H 1.879 2.636 0.672; H 1.152 0.205 3.430; H 0.881 -1.123 2.272; H 2.528 -0.528 2.546; C -2.263 -0.744 2.171; N -1.722 -0.654 0.834; C -2.614 -1.169 -0.193; H -1.547 -0.339 2.902; H -2.483 -1.792 2.453; H -3.204 -0.170 2.271; H -2.139 -1.098 -1.192; H -3.566 -0.606 -0.244; H -2.852 -2.238 -0.038; C 0.951 1.716 -2.094; N -0.317 1.273 -1.539; C -1.470 1.826 -2.212; H 1.061 1.433 -3.157; H 1.085 2.812 -2.012; H 1.798 1.242 -1.557; H -1.491 1.548 -3.284; H -2.398 1.456 -1.748; H -1.485 2.931 -2.156"}}, {"species": "Hf(GeH3)(NMe2)3⁺", "spin": "doublet", "⟨S²⟩_in_ωB97M-V": 0.76, "starts_relaxed": {"by the learned potential": 32, "by DFT": 3}, "in_ωB97X-D3(BJ)": {"parts": [{"part": "Hf", "count": 1, "Hirshfeld_charge_e": 0.73, "Hirshfeld_spin": 0.21}, {"part": "GeH3", "count": 1, "distances_Å": {"Hf–Ge": 2.756}, "Hirshfeld_charge_e": 0.15, "Hirshfeld_spin": 0.4}, {"part": "NMe2", "count": 3, "distances_Å": {"Hf–N": 2.008}, "Hirshfeld_charge_e": 0.04, "Hirshfeld_spin": 0.12}], "angles_degrees": {"Ge–Hf–N": [80, 81], "N–Hf–N": [117]}, "zero_point_energy_eV": 7.376, "atoms_Å": "Hf 0.000 0.000 0.000; Ge 0.072 -2.565 -1.006; H -1.051 -2.663 -2.048; H 1.460 -2.753 -1.633; H -0.158 -3.511 0.181; C 1.890 -1.677 2.027; N 1.599 -0.694 0.998; C 2.802 -0.167 0.357; H 2.491 -1.234 2.839; H 2.461 -2.524 1.605; H 0.962 -2.077 2.458; H 3.374 -0.958 -0.160; H 2.543 0.602 -0.398; H 3.464 0.322 1.092; C -1.740 -1.015 1.996; N -1.807 -0.668 0.577; C -3.063 -1.057 -0.040; H -0.784 -0.672 2.441; H -1.808 -2.105 2.157; H -2.547 -0.524 2.564; H -3.062 -0.813 -1.111; H -3.914 -0.542 0.437; H -3.225 -2.145 0.061; C 1.270 0.257 -2.968; N 0.243 0.410 -1.952; C -1.050 0.808 -2.504; H 0.964 -0.494 -3.719; H 1.450 1.209 -3.495; H 2.215 -0.079 -2.519; H -1.454 0.050 -3.199; H -1.797 0.949 -1.697; H -0.977 1.770 -3.037"}}, {"species": "Hf(GeH3)(NMe2)3⁻", "spin": "doublet", "⟨S²⟩_in_ωB97M-V": 0.75, "starts_relaxed": {"by the learned potential": 32, "by DFT": 2}, "in_ωB97X-D3(BJ)": {"parts": [{"part": "Hf", "count": 1, "Hirshfeld_charge_e": 0.44, "Hirshfeld_spin": 0.67}, {"part": "GeH3", "count": 1, "distances_Å": {"Hf–Ge": 2.777}, "Hirshfeld_charge_e": -0.49, "Hirshfeld_spin": 0.13}, {"part": "NMe2", "count": 2, "distances_Å": {"Hf–N": 2.081}, "Hirshfeld_charge_e": -0.29, "Hirshfeld_spin": 0.05}, {"part": "NMe2", "count": 1, "distances_Å": {"Hf–N": 2.098}, "Hirshfeld_charge_e": -0.37, "Hirshfeld_spin": 0.1}], "angles_degrees": {"Ge–Hf–N": [95, 101, 140], "N–Hf–N": [100, 104, 119]}, "zero_point_energy_eV": 7.179, "atoms_Å": "Hf 0.000 0.000 0.000; Ge 1.942 -1.538 -1.255; H 1.654 -2.316 -2.587; H 3.282 -0.797 -1.681; H 2.558 -2.689 -0.379; C 1.804 1.697 2.112; N 1.202 0.491 1.627; C 1.474 -0.667 2.443; H 2.915 1.636 2.155; H 1.461 1.965 3.138; H 1.550 2.544 1.450; H 1.112 -0.550 3.489; H 0.961 -1.558 2.024; H 2.555 -0.924 2.485; C -2.312 1.042 1.498; N -1.918 -0.178 0.830; C -2.915 -1.204 0.959; H -1.528 1.816 1.397; H -2.482 0.901 2.590; H -3.247 1.479 1.078; H -2.577 -2.120 0.452; H -3.892 -0.907 0.509; H -3.126 -1.462 2.024; C 0.785 2.198 -1.877; N -0.369 1.448 -1.442; C -1.591 1.864 -2.075; H 0.973 2.101 -2.968; H 0.698 3.286 -1.654; H 1.698 1.832 -1.369; H -1.565 1.736 -3.180; H -2.435 1.269 -1.689; H -1.819 2.938 -1.886"}}], "run_times": ["ωB97X-D3(BJ) relaxations of a neutral species, with its vibrations, and its single points in four functionals and with spin–orbit coupling, and its ions at that structure, its Hartree–Fock orbitals and its dipole in small fields, in PySCF, 2 runs (28 to 32 atoms): 3,475 to 3,734 s each on 16 vCPUs (AMD EPYC, Intel Xeon).", "search over the ions' shapes, conformers and spins, with the learned potential OrbMol-v2, 4 runs (4 to 32 atoms): 16 to 483 s each on 4 vCPUs (AMD EPYC).", "ωB97X-D3(BJ) relaxations of a cation, with its vibrations, and its single points in four functionals and with spin–orbit coupling, in PySCF, 2 runs (28 to 32 atoms): 1,725 to 10,533 s each on 16 vCPUs (AMD EPYC).", "ωB97X-D3(BJ) relaxations of an anion, with its vibrations, and its single points in four functionals and with spin–orbit coupling, in PySCF, 2 runs (28 to 32 atoms): 2,866 to 5,661 s each on 16 vCPUs (AMD EPYC).", "ωB97X-D3(BJ) relaxations of a neutral species, with its vibrations, and its single points in four functionals and with spin–orbit coupling, and its ions at that structure, its Hartree–Fock orbitals and its dipole in small fields, in PySCF, 2 runs (4 to 9 atoms): 92 to 333 s each on 4 vCPUs (AMD EPYC).", "ωB97X-D3(BJ) relaxations of a cation, with its vibrations, and its single points in four functionals and with spin–orbit coupling, in PySCF, 2 runs (4 to 9 atoms): 41 to 185 s each on 4 vCPUs (AMD EPYC, Intel Xeon).", "ωB97X-D3(BJ) relaxations of an anion, with its vibrations, and its single points in four functionals and with spin–orbit coupling, in PySCF, 2 runs (4 to 9 atoms): 52 to 236 s each on 4 vCPUs (AMD EPYC).", "search over shapes, conformers and spins, with the learned potential OrbMol-v2 (23 atoms): 72 s on 4 vCPUs (AMD EPYC).", "ωB97X-D3(BJ) relaxations of a neutral species, with its vibrations, and its single points in four functionals and with spin–orbit coupling, in PySCF (23 atoms): 1,313 s on 16 vCPUs (AMD EPYC)."]}